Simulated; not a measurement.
{"formula": "FeNb4C2S4", "space_group": "P2/m", "property": "orbital make-up of the electronic states", "method": {"name": "r²SCAN, with Löwdin's projections of the states", "program": "our DFT code", "known_error": "In our tests on 61 crystals, our DFT code and VASP agreed within 0.05 eV on a centre and 1 point on a share nine times in ten, but another choice of orbitals often changes a share by 10 to 60% of itself, and typically moves a centre by 0.1 eV, or by 0.3 for an early metal's d and 0.7 for a metal's p."}, "notes": ["Our DFT code projects the states on free atoms' orbitals, made orthogonal by Löwdin's method, and our own script averages over energy, so counts and shares are approximate.", "A shell's centre is the mean energy of the middle 80% of its filled states, over all its element's atoms, and its marks are the means around their 10% and 90% points. Its count includes its share of the bonds, so a formally empty shell has one too.", "Energies are from the Fermi level, and states are counted down to −12 eV, or −17 for Nb 4d, C 2p and S 3p. A shell may have gaps between its marks, so its centre is a mean and needn't be a level. Weight in a distant band can pull a mark far out, and the centre too.", "Densities of states are of both spins, and are converged to about 5%, except beside narrow peaks and in dips. Those at the Fermi level are averaged over about 0.1 eV, so beside a steep edge they take in its tail.", "The rest of the states lies in shells that aren't named, such as most elements' outer s, or in no orbital, as between the atoms. Most metals' empty p shells aren't projected on, so their neighbours' counts and shares take in part of that weight.", "The remaining notes are on the crystal's structure and ground state.", "r²SCAN can give a metal moments that are too large, or that the real one lacks, and can choose the wrong order.", "r²SCAN puts the magnetic metals Cr, Fe and Co too low in energy beside many of their compounds, so this crystal's energy above the hull may be too high."], "structure": {"cell": {"a": 5.755, "b": 3.317, "c": 8.817, "beta": 101.89}, "sites": [["Fe", "1a", 0, 0, 0], ["Nb", "2m", 0.1199, 0, 0.3688], ["Nb", "2n", 0.3715, 0.5, 0.6326], ["C", "1f", 0, 0.5, 0.5], ["C", "1g", 0.5, 0, 0.5], ["S", "2m", 0.271, 0, 0.8251], ["S", "2n", 0.2314, 0.5, 0.1729]], "relaxed_in": "r²SCAN", "starting_structure": "a calculated one from the Materials Project"}, "values": {"filled_shells": {"Fe 3d": {"electrons_per_atom": 6.5, "centre_eV": -3.18, "lower_mark_eV": -5.6, "upper_mark_eV": -0.5}, "Nb 4d": {"electrons_per_atom": 4.0, "centre_eV": null, "lower_mark_eV": null, "upper_mark_eV": -0.9}, "C 2p": {"electrons_per_atom": 3.2, "centre_eV": -4.68, "lower_mark_eV": -6.3, "upper_mark_eV": -2.7}, "S 3p": {"electrons_per_atom": 4.6, "centre_eV": -4.35, "lower_mark_eV": -6.5, "upper_mark_eV": -1.9}}, "states_at_the_fermi_level_per_eV_per_atom": 0.28, "mean_states_per_eV_per_atom_in_ranges_from_the_fermi_level": {"−1.5 to 0 eV": 0.36, "−0.3 to 0 eV": 0.39, "0 to 0.3 eV": 0.35, "0 to 1.5 eV": 0.44}, "shares_at_the_fermi_level_percent": {"Nb 4d": 53, "Fe 3d": 24, "S 3p": 15, "C 2p": 4, "the rest": 4}, "states_at_the_fermi_level_per_eV_per_atom_of_its_element": {"Fe 3d": 0.75, "Nb 4d": 0.42, "C 2p": 0.063, "S 3p": 0.12}}, "ground_state": {"method": "r²SCAN", "program": "our DFT code", "energy_above_hull_meV_per_atom": 18, "magnetic_order": "antiferromagnetic"}, "notes_on_the_results": {"notes": ["Part of Nb 4d lies far down, among the s bands, which pull its lower mark down to −9.7 eV, and can pull its centre too, which comes out at −4.09 eV, so neither is given as a value.", "Within 1.5 eV of the Fermi level the density of states, per eV and atom and averaged over about 0.1 eV, is highest (0.82) at the upper end of that range. Within 1.5 eV of the Fermi level it is lowest (0.28) at the Fermi level."]}, "run_times": {"this_property": ["Our DFT code, r²SCAN single point with density of states (22 atoms, 198 k-points, 960-point k-mesh for the density of states, spin-polarised): 3.5 min on 16 vCPUs (AMD EPYC)."]}}